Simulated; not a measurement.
{"material": "Mg₀.₁₂₅Cd₀.₁₈₇₅Zn₀.₆₈₇₅O/ZnO on ZnO(0001)", "family": "junctions of wurtzite nitrides and oxides", "design": {"substrate": "ZnO", "face": "0001", "first": "Mg0.125Cd0.1875Zn0.6875O", "second": "ZnO"}, "junction": "Mg₀.₁₂₅Cd₀.₁₈₇₅Zn₀.₆₈₇₅O/ZnO on ZnO(0001)", "substrate": "ZnO", "face": "0001", "method": "VASP. Each layer is strained to the substrate's lattice and relaxed in r²SCAN+rVV10. Its band edges are HSE06's, plus the shift that spin–orbit coupling gives the valence edge in r²SCAN. A superlattice of the two, relaxed in r²SCAN, lines them up. An alloy's conduction edge is the centre of its lowest unfolded valley.", "check_against_measurements": {"summary": "Against ten measured wurtzite junctions, all with GaN or ZnO as one side, changes in the barrier for holes were worse than predicting none. That comes from ScAlN on GaN, which missed a second-hand value (Jin et al., 2020, as quoted by Lonergan et al., 2026) by 0.79 eV. Our DFT code gives the same barrier within 0.01, and the cause is unchecked. Scandium was left out of these rules after that was seen. The other nine missed by 0.07 on average, where their measured barriers average only 0.11 and none is over 0.25, so they miss the bar too. Of four barriers for electrons, two came out at about half the measured value, and one at over twice it. Larger barriers are unchecked, and the gaps weren't scored.", "properties": {"barrier for electrons": {"bar": "missed, with only four measured junctions against the six needed, which were 0.18 eV off on barriers that average 0.33", "least_change_taken_as_resolved": "0.35 eV"}, "barrier for holes": {"bar": "missed, with an error in a change of 0.25 eV, or 0.09 without one junction with scandium, where predicting no change has 0.17 and the bar is half of that", "least_change_taken_as_resolved": "0.35 eV"}}, "failed": {"barrier for holes, counting one junction with scandium, which was then left out of the family": "an error in a change of 0.25 eV, against a bar of 0.09 and 0.17 for predicting no change"}}, "limits": "The atoms are at rest and the interfaces abrupt. Each layer is taken as coherent and uniform, whether or not it could be grown so. This method's gaps are mostly too small, by up to about 0.3 eV in cubic III–V compounds, 0.5 in cubic II–VI ones and 0.9 in ZnO, so it can close a narrow gap that is really open. On this polar face the layers' polarisation gives them fields. The barriers are the steps at the interfaces, without those. An alloy's small cell can split its top valence bands without any strain, which lifts its valence edge. The small cell also mixes the valleys, so the conduction edge can lie 0.3 eV above the cell's lowest level, and is then uncertain by about 0.1. The line-up is the mean over two cuts of the alloy's cell, of which the first is shown.", "definition": "A barrier is the step in energy that a carrier meets in passing from the first layer into the second, as the mean of the superlattice's two interfaces. For electrons it is the second layer's conduction edge less the first's, and for holes the first layer's valence edge less the second's.", "barriers_eV": {"HSE06": {"electrons": 0.278, "holes": -0.052}, "HSE06 with spin–orbit coupling": {"electrons": 0.278, "holes": -0.066}}, "alignment_as_calculated": "of type II, with electrons in the first layer and holes in the second, whose edges lie 2.19 eV apart, though its smaller barrier is near enough to zero for the method's error to change the type", "fields_along_0001_in_the_superlattices_layers_MV_per_cm": [-3.4, 2.5], "first_layer": {"material": "Mg0.125Cd0.1875Zn0.6875O", "cell": "one special quasirandom structure of 32 atoms", "unstrained_a_by_Vegards_law_A": 3.298, "mean_strain_in_plane_percent": -2.12, "strain_along_growth_axis_percent": 1.79, "mean_tensile_stress_in_plane_GPa": -4.4, "mean_bond_lengths_A": {"Cd–O": 2.153, "Mg–O": 1.953, "Zn–O": 1.969}, "band_gap_eV": {"HSE06": 2.265, "HSE06 with spin–orbit coupling": 2.26}, "HSE06_valleys_above_conduction_edge_eV": {"Γ": [0.0], "U": [4.59, 4.6, 4.65], "M": [5.11, 5.13, 5.1], "K": [6.14]}, "r2SCAN_splitting_of_top_two_valence_bands_by_strain_and_the_cells_low_symmetry_eV": 0.049, "structure_before_relaxing": {"cell_A": [[6.456, 0.0, 0.0], [-3.228, 5.591, 0.0], [0.0, 0.0, 10.794]], "symbols": ["Zn", "O", "Zn", "O", "Cd", "O", "Zn", "O", "Zn", "O", "Zn", "O", "Zn", "O", "Cd", "O", "Zn", "O", "Zn", "O", "Mg", "O", "Zn", "O", "Cd", "O", "Zn", "O", "Mg", "O", "Zn", "O"], "positions_A": [[0.0, 1.864, 1.349], [0.0, 1.864, 3.373], [1.614, 0.932, 4.048], [1.614, 0.932, 0.675], [0.0, 1.864, 6.746], [0.0, 1.864, 8.77], [1.614, 0.932, 9.445], [1.614, 0.932, 6.072], [-1.614, 4.659, 1.349], [-1.614, 4.659, 3.373], [0.0, 3.727, 4.048], [0.0, 3.727, 0.675], [-1.614, 4.659, 6.746], [-1.614, 4.659, 8.77], [0.0, 3.727, 9.445], [0.0, 3.727, 6.072], [3.228, 1.864, 1.349], [3.228, 1.864, 3.373], [4.842, 0.932, 4.048], [4.842, 0.932, 0.675], [3.228, 1.864, 6.746], [3.228, 1.864, 8.77], [4.842, 0.932, 9.445], [4.842, 0.932, 6.072], [1.614, 4.659, 1.349], [1.614, 4.659, 3.373], [3.228, 3.727, 4.048], [3.228, 3.727, 0.675], [1.614, 4.659, 6.746], [1.614, 4.659, 8.77], [3.228, 3.727, 9.445], [3.228, 3.727, 6.072]]}, "structure_after_relaxing": {"cell_A": [[6.456, 0.0, 0.0], [-3.228, 5.591, 0.0], [0.0, 0.0, 10.847]], "symbols": ["Zn", "O", "Zn", "O", "Cd", "O", "Zn", "O", "Zn", "O", "Zn", "O", "Zn", "O", "Cd", "O", "Zn", "O", "Zn", "O", "Mg", "O", "Zn", "O", "Cd", "O", "Zn", "O", "Mg", "O", "Zn", "O"], "positions_A": [[-0.004, 1.806, 1.397], [-0.025, 1.828, 3.389], [1.622, 0.918, 4.011], [1.63, 0.91, 0.709], [0.024, 1.836, 6.838], [0.017, 1.783, 8.982], [1.65, 0.935, 9.57], [1.75, 0.894, 5.956], [-1.649, 4.649, 1.41], [-1.666, 4.636, 3.379], [-0.062, 3.694, 4.067], [-0.07, 3.669, 0.893], [-1.633, 4.684, 6.71], [-1.719, 4.779, 8.671], [-0.006, 3.839, 9.599], [-0.022, 3.832, 6.027], [3.245, 1.876, 1.335], [3.223, 1.874, 3.314], [4.801, 0.96, 4.106], [4.837, 1.02, 0.6], [3.226, 1.856, 6.782], [3.21, 1.861, 8.764], [4.809, 0.935, 9.487], [4.723, 0.902, 6.043], [1.732, 4.659, 1.515], [1.614, 4.635, 3.659], [3.252, 3.672, 4.161], [3.363, 3.658, 0.505], [1.611, 4.668, 6.672], [1.712, 4.749, 8.645], [3.229, 3.747, 9.383], [3.224, 3.696, 6.12]]}}, "second_layer": {"material": "ZnO", "cell": "four atoms", "unstrained_a_by_Vegards_law_A": 3.228, "mean_strain_in_plane_percent": 0.0, "strain_along_growth_axis_percent": -0.02, "mean_tensile_stress_in_plane_GPa": -0.1, "mean_bond_lengths_A": {"Zn–O": 1.97}, "band_gap_eV": {"HSE06": 2.491, "HSE06 with spin–orbit coupling": 2.472}, "HSE06_valleys_above_conduction_edge_eV": {"Γ": [-0.0], "U": [4.82, 4.82, 4.82], "M": [5.35, 5.35, 5.35], "K": [6.86]}, "r2SCAN_splitting_of_top_two_valence_bands_eV": 0.036, "structure_before_relaxing": {"cell_A": [[3.228, 0.0, 0.0], [-1.614, 2.796, 0.0], [0.0, 0.0, 5.214]], "symbols": ["Zn", "O", "Zn", "O"], "positions_A": [[0.0, 1.864, 1.304], [0.0, 1.864, 3.259], [1.614, 0.932, 3.91], [1.614, 0.932, 0.652]]}, "structure_after_relaxing": {"cell_A": [[3.228, 0.0, 0.0], [-1.614, 2.796, 0.0], [0.0, 0.0, 5.213]], "symbols": ["Zn", "O", "Zn", "O"], "positions_A": [[0.0, 1.864, 1.293], [-0.0, 1.864, 3.268], [1.614, 0.932, 3.899], [1.614, 0.932, 0.662]]}}, "superlattice_before_relaxing": {"cell_A": [[6.456, 0.0, 0.0], [-3.228, 5.591, 0.0], [0.0, 0.0, 31.909]], "symbols": ["Zn", "O", "Zn", "O", "Cd", "O", "Zn", "O", "Zn", "O", "Zn", "O", "Zn", "O", "Cd", "O", "Zn", "O", "Zn", "O", "Mg", "O", "Zn", "O", "Cd", "O", "Zn", "O", "Mg", "O", "Zn", "O", "Zn", "O", "Zn", "O", "Zn", "O", "Zn", "O", "Zn", "O", "Zn", "O", "Cd", "O", "Zn", "O", "Zn", "O", "Zn", "O", "Zn", "O", "Zn", "O", "Zn", "O", "Zn", "O", "Zn", "O", "Zn", "O", "Zn", "O", "Zn", "O", "Zn", "O", "Zn", "O", "Zn", "O", "Zn", "O", "Zn", "O", "Zn", "O", "Zn", "O", "Zn", "O", "Zn", "O", "Zn", "O", "Zn", "O", "Zn", "O", "Zn", "O", "Zn", "O"], "positions_A": [[-0.004, 1.806, 1.397], [-0.025, 1.828, 3.389], [1.622, 0.918, 4.011], [1.63, 0.91, 0.709], [0.024, 1.836, 6.838], [0.017, 1.783, 8.982], [1.65, 0.935, 9.57], [1.75, 0.894, 5.956], [-1.649, 4.649, 1.41], [-1.666, 4.636, 3.379], [-0.062, 3.694, 4.067], [-0.07, 3.669, 0.893], [-1.633, 4.684, 6.71], [-1.719, 4.779, 8.671], [-0.006, 3.839, 9.599], [-0.022, 3.832, 6.027], [3.245, 1.876, 1.335], [3.223, 1.874, 3.314], [4.801, 0.96, 4.106], [4.837, 1.02, 0.6], [3.226, 1.856, 6.782], [3.21, 1.861, 8.764], [4.809, 0.935, 9.487], [4.723, 0.902, 6.043], [1.732, 4.659, 1.515], [1.614, 4.635, 3.659], [3.252, 3.672, 4.161], [3.363, 3.658, 0.505], [1.611, 4.668, 6.672], [1.712, 4.749, 8.645], [3.229, 3.747, 9.383], [3.224, 3.696, 6.12], [-0.004, 1.806, 12.243], [-0.025, 1.828, 14.236], [1.622, 0.918, 14.858], [1.63, 0.91, 11.556], [-1.649, 4.649, 12.257], [-1.666, 4.636, 14.225], [-0.062, 3.694, 14.914], [-0.07, 3.669, 11.74], [3.245, 1.876, 12.182], [3.223, 1.874, 14.161], [4.801, 0.96, 14.953], [4.837, 1.02, 11.447], [1.732, 4.659, 12.362], [1.614, 4.635, 14.505], [3.252, 3.672, 15.008], [3.363, 3.658, 11.351], [0.0, 1.864, 17.563], [-0.0, 1.864, 19.538], [1.614, 0.932, 20.169], [1.614, 0.932, 16.932], [0.0, 1.864, 22.776], [-0.0, 1.864, 24.751], [1.614, 0.932, 25.382], [1.614, 0.932, 22.145], [0.0, 1.864, 27.989], [-0.0, 1.864, 29.964], [1.614, 0.932, 30.595], [1.614, 0.932, 27.358], [-1.614, 4.659, 17.563], [-1.614, 4.659, 19.538], [-0.0, 3.727, 20.169], [0.0, 3.727, 16.932], [-1.614, 4.659, 22.776], [-1.614, 4.659, 24.751], [-0.0, 3.727, 25.382], [0.0, 3.727, 22.145], [-1.614, 4.659, 27.989], [-1.614, 4.659, 29.964], [-0.0, 3.727, 30.595], [0.0, 3.727, 27.358], [3.228, 1.864, 17.563], [3.228, 1.864, 19.538], [4.842, 0.932, 20.169], [4.842, 0.932, 16.932], [3.228, 1.864, 22.776], [3.228, 1.864, 24.751], [4.842, 0.932, 25.382], [4.842, 0.932, 22.145], [3.228, 1.864, 27.989], [3.228, 1.864, 29.964], [4.842, 0.932, 30.595], [4.842, 0.932, 27.358], [1.614, 4.659, 17.563], [1.614, 4.659, 19.538], [3.228, 3.727, 20.169], [3.228, 3.727, 16.932], [1.614, 4.659, 22.776], [1.614, 4.659, 24.751], [3.228, 3.727, 25.382], [3.228, 3.727, 22.145], [1.614, 4.659, 27.989], [1.614, 4.659, 29.964], [3.228, 3.727, 30.595], [3.228, 3.727, 27.358]]}, "superlattice_after_relaxing": {"cell_A": [[6.456, 0.0, 0.0], [-3.228, 5.591, 0.0], [0.0, 0.0, 31.909]], "symbols": ["Zn", "O", "Zn", "O", "Cd", "O", "Zn", "O", "Zn", "O", "Zn", "O", "Zn", "O", "Cd", "O", "Zn", "O", "Zn", "O", "Mg", "O", "Zn", "O", "Cd", "O", "Zn", "O", "Mg", "O", "Zn", "O", "Zn", "O", "Zn", "O", "Zn", "O", "Zn", "O", "Zn", "O", "Zn", "O", "Cd", "O", "Zn", "O", "Zn", "O", "Zn", "O", "Zn", "O", "Zn", "O", "Zn", "O", "Zn", "O", "Zn", "O", "Zn", "O", "Zn", "O", "Zn", "O", "Zn", "O", "Zn", "O", "Zn", "O", "Zn", "O", "Zn", "O", "Zn", "O", "Zn", "O", "Zn", "O", "Zn", "O", "Zn", "O", "Zn", "O", "Zn", "O", "Zn", "O", "Zn", "O"], "positions_A": [[0.023, 1.872, 1.404], [0.017, 1.878, 3.397], [1.65, 0.932, 4.003], [1.633, 0.934, 0.742], [0.051, 1.854, 6.838], [0.03, 1.797, 8.991], [1.665, 0.948, 9.56], [1.768, 0.904, 5.959], [-1.587, 4.654, 1.377], [-1.602, 4.651, 3.363], [-0.017, 3.729, 4.103], [-0.071, 3.67, 0.661], [-1.616, 4.697, 6.711], [-1.71, 4.788, 8.681], [0.015, 3.856, 9.582], [0.014, 3.86, 6.061], [3.256, 1.869, 1.37], [3.257, 1.885, 3.351], [4.85, 0.98, 4.095], [4.874, 1.056, 0.658], [3.246, 1.87, 6.756], [3.22, 1.875, 8.748], [4.816, 0.951, 9.472], [4.754, 0.922, 6.042], [1.658, 4.66, 1.478], [1.65, 4.659, 3.642], [3.294, 3.704, 4.13], [3.365, 3.667, 0.638], [1.65, 4.696, 6.667], [1.738, 4.763, 8.645], [3.244, 3.752, 9.39], [3.248, 3.713, 6.108], [-0.005, 1.81, 12.22], [-0.038, 1.823, 14.219], [1.592, 0.92, 14.877], [1.633, 0.914, 11.557], [-1.645, 4.657, 12.257], [-1.667, 4.64, 14.239], [-0.069, 3.677, 14.916], [-0.074, 3.674, 11.731], [3.242, 1.874, 12.189], [3.203, 1.859, 14.186], [4.801, 0.957, 14.95], [4.829, 1.027, 11.442], [1.724, 4.667, 12.35], [1.587, 4.64, 14.502], [3.229, 3.678, 14.978], [3.363, 3.658, 11.369], [-0.02, 1.844, 17.551], [-0.025, 1.847, 19.52], [1.583, 0.917, 20.178], [1.588, 0.919, 16.859], [-0.03, 1.853, 22.784], [-0.021, 1.852, 24.754], [1.598, 0.917, 25.379], [1.587, 0.918, 22.147], [0.016, 1.849, 28.008], [0.034, 1.851, 29.972], [1.631, 0.926, 30.66], [1.621, 0.921, 27.346], [-1.639, 4.656, 17.552], [-1.641, 4.65, 19.521], [-0.025, 3.714, 20.162], [-0.046, 3.701, 16.896], [-1.641, 4.641, 22.784], [-1.63, 4.639, 24.754], [-0.015, 3.713, 25.407], [-0.025, 3.715, 22.133], [-1.603, 4.657, 28.003], [-1.592, 4.67, 29.969], [0.006, 3.714, 30.615], [0.012, 3.718, 27.375], [3.187, 1.839, 17.57], [3.196, 1.847, 19.534], [4.815, 0.911, 20.163], [4.807, 0.934, 16.916], [3.204, 1.853, 22.782], [3.216, 1.852, 24.753], [4.825, 0.915, 25.405], [4.816, 0.917, 22.134], [3.23, 1.846, 28.003], [3.234, 1.846, 29.97], [4.864, 0.946, 30.612], [4.851, 0.918, 27.374], [1.576, 4.642, 17.516], [1.584, 4.644, 19.499], [3.196, 3.718, 20.161], [3.211, 3.7, 16.935], [1.587, 4.646, 22.786], [1.597, 4.644, 24.756], [3.21, 3.713, 25.407], [3.201, 3.716, 22.133], [1.624, 4.65, 28.032], [1.633, 4.657, 30.005], [3.261, 3.713, 30.597], [3.234, 3.717, 27.376]]}, "run_times": ["r²SCAN+rVV10 relaxation of a strained layer in VASP, 2 runs (4 to 32 atoms): 170 to 1,945 s each on 16 vCPUs (AMD EPYC, Intel Xeon).", "r²SCAN and HSE06 levels of a strained layer in VASP, 2 runs (4 to 32 atoms): 267 to 3,295 s each on 16 vCPUs (AMD EPYC, Intel Xeon).", "r²SCAN levels of a strained layer, without and with spin–orbit coupling, in VASP, 2 runs (4 to 32 atoms): 101 to 1,237 s each on 16 vCPUs (AMD EPYC).", "r²SCAN relaxation of the superlattice in VASP, 2 runs (96 atoms): 2,017 to 2,464 s each on 60 vCPUs (Intel Xeon)."]}